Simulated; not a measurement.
{"formula": "K3MnCrO8", "space_group": "R3m", "property": "relaxed structure and formation energy", "method": {"name": "r²SCAN", "program": "dft", "known_error": "On oxides and halides in our tests, it missed measured formation enthalpies by 0.07 eV per atom and volumes by 1% on average. Its competing phases and elements may have used one too. Put on one zero, their energies agreed within 0.13 meV per atom in nine of ten, but about one magnetic run in fifty ended in another state."}, "notes": ["A learned potential took the relaxation's first steps, and DFT finished it. No distortion of lower symmetry was looked for, except any that an order of spins or orbitals brings, so the crystal may be unstable against one.", "The hull is built from a list of measured and predicted phases of these elements, in the same method. Most of those were relaxed by a learned potential and then loosely by DFT, which in a few left the potential's cell as it was.", "In our tests the cohesive energies of 22 transition metals missed by 0.4 eV per atom on average, and a compound carries its elements' errors in proportion.", "A label such as K1 counts that element's sites, in the structure's order.", "Our list of phases has no other structure of this formula, so none was compared."], "structure": {"cell": {"a": 5.755, "c": 21.16}, "sites": [["K", "3a", 0, 0, 0], ["K", "3a", 0, 0, 0.1935], ["K", "3a", 0, 0, 0.4054], ["Mn", "3a", 0, 0, 0.6066], ["Cr", "3a", 0, 0, 0.7921], ["O", "3a", 0, 0, 0.5316], ["O", "3a", 0, 0, 0.8696], ["O", "9b", 0.1547, 0.8453, 0.7653], ["O", "9b", 0.1821, 0.8179, 0.2984]], "relaxed_in": "r²SCAN", "before_relaxation": {"source": "a calculated one from the Materials Project", "space_group": "R3m", "cell": {"a": 5.883, "c": 21.559}, "sites": [["K", "3a", 0, 0, 0], ["K", "3a", 0, 0, 0.1953], ["K", "3a", 0, 0, 0.4045], ["Mn", "3a", 0, 0, 0.6049], ["Cr", "3a", 0, 0, 0.7909], ["O", "3a", 0, 0, 0.5304], ["O", "3a", 0, 0, 0.8681], ["O", "9b", 0.1542, 0.8458, 0.7645], ["O", "9b", 0.1831, 0.8169, 0.2967]]}}, "values": {"formation_energy_eV_per_atom": -1.881, "energy_above_hull_meV_per_atom": 8, "cohesive_energy_eV_per_atom": 4.34, "band_gap_eV": 1.07, "gap_is_direct": false, "least_direct_gap_eV": 1.11, "density_g_per_cm3": 2.89, "volume_Å3_per_atom": 15.56, "magnetic_order": "none", "dimensions_of_bonding": 3, "is_polar": true, "nearest_neighbours_Å": {"Mn–O": 1.59, "Cr–O": 1.64, "K–O": 2.67}, "neighbours": {"K1 and K3": "10 O at 2.67 to 2.97 Å", "K2": "12 O (6 at 2.68 to 2.87 and 6 at 3.32 to 3.33 Å)", "Mn": "4 O (1 at 1.59 and 3 at 1.60 Å) [MnO₄ tetrahedron]", "Cr": "4 O at 1.64 Å [CrO₄ tetrahedron]", "O1": "1 Mn at 1.59 Å and 4 K (1 at 2.67 and 3 at 3.32 Å)", "O2": "1 Cr at 1.64 Å and 4 K (1 at 2.76 and 3 at 3.33 Å)", "O3": "1 Cr at 1.64 Å and 4 K (1 at 2.68, 1 at 2.74 and 2 at 2.93 Å)", "O4": "1 Mn at 1.60 Å and 4 K (1 at 2.87, 1 at 2.90 and 2 at 2.97 Å)"}, "shortest_distances_of_other_pairs_Å": {"K–Cr": 3.51, "K–Mn": 3.56, "K–K": 3.66, "Mn–Cr": 3.92}, "lowest_mixture_of_other_formulas": [{"formula": "K2CrO4", "space_group": "Pnma", "share_of_atoms": 0.538, "formation_energy_eV_per_atom": -2.149, "structure_is_from": "the Materials Project"}, {"formula": "K3Mn2O8", "space_group": "R-3m", "share_of_atoms": 0.318, "formation_energy_eV_per_atom": -1.727, "structure_is_from": "the Materials Project"}, {"formula": "KMn8O16", "space_group": "P-1", "share_of_atoms": 0.087, "formation_energy_eV_per_atom": -2.074, "structure_is_from": "the Materials Project"}, {"formula": "O2", "space_group": "C2/m", "share_of_atoms": 0.056, "formation_energy_eV_per_atom": -0.028, "structure_is_from": "the Materials Project"}], "energy_above_that_mixture_meV_per_atom": 8}, "notes_on_the_results": {"notes": ["The formation energy is relative to bcc K, antiferromagnetic δ-Mn (lower in r²SCAN than its usual form), antiferromagnetic bcc Cr and O₂ molecules.", "The relaxed crystal is itself among the listed phases, one from the Materials Project, and the Materials Project or the COD lists a sample in its space group.", "No moments survive from a start with parallel spins.", "The band gap is indirect, from Γ to the zone-boundary point k = (0.5, 0, 0.5). The least direct gap lies at Γ. Here k is in the reciprocal axes of the conventional cell.", "At its size, the gap in r²SCAN is typically 20 to 40% too narrow, by our tests, and can be under half the real one."]}, "run_times": {"relaxation_and_ground_state": ["r²SCAN single point, 2 runs (13 atoms): 11 s (50 k-points, spin-polarised) and 18 s (196 k-points) on 4 vCPUs (AMD EPYC).", "r²SCAN relaxation (13 atoms, 50 k-points, 6 steps): 12 s on 4 vCPUs (AMD EPYC).", "r²SCAN single point with band energies, 2 runs (13 atoms, 4×4×4 k-mesh): 13 s (bands at 21 k-points) and 18 s (bands at 49 k-points) on 4 vCPUs (AMD EPYC).", "Together these used 4.8 vCPU-minutes."]}}